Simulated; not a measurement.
{"formula": "Ge3SiTe4", "space_group": "Pmn2_1", "property": "effective masses", "method": {"name": "r²SCAN+rVV10 without spin–orbit coupling or phonons, as the bare bands' conductivity masses, averaged over each edge's carriers at 300 K", "program": "The DFT code and BoltzTraP2 26.3.1", "known_error": "In our tests against HSE06 with spin–orbit coupling, r²SCAN's mean masses were 8% off for the electrons of 12 semiconductors and 13% off for the holes of nine, which were mostly too light."}, "notes": ["A carrier's mass is the harmonic mean over directions.", "The distance to the next band is the least at one k-point, among the states within 0.1 eV of the edge.", "Spin–orbit coupling on its heavy atoms can change the masses markedly.", "Coordinates of k are in the reciprocal axes of the conventional cell.", "The remaining notes are on the crystal's structure and ground state.", "The ground state's two gaps alone don't show whether spin–orbit coupling has inverted the bands."], "caution": "The crystal's structure or ground state is in some doubt; see the notes after the results.", "structure": {"cell": {"a": 11.828, "b": 5.929, "c": 5.978}, "sites": [["Ge", "2a", 0, 0.233, 0], ["Ge", "4b", 0.25, 0.2628, 0.4998], ["Si", "2a", 0, 0.7764, 0.4968], ["Te", "2a", 0, 0.244, 0.5379], ["Te", "2a", 0, 0.7507, 0.0476], ["Te", "4b", 0.2465, 0.7504, 0.5385]], "relaxed_in": "r²SCAN+rVV10", "starting_structure": "a calculated one from the Alexandria database"}, "values": {"electron_mass_mₑ": 0.11, "electron_masses_by_direction_mₑ": {"along b": 0.078, "along a": 0.078, "along c": 0.76}, "electron_density_of_states_mass_mₑ": 0.42, "effective_density_of_conduction_states_at_300_K_per_cm3": 6.8e+18, "conduction_bottom_at": "near k = (0, 0.5, 0.47)", "distance_to_the_next_conduction_band_eV": 0.0, "hole_mass_mₑ": 0.068, "hole_masses_by_direction_mₑ": {"along a": 0.042, "along b": 0.052, "along c": 0.81}, "hole_density_of_states_mass_mₑ": 0.41, "effective_density_of_valence_states_at_300_K_per_cm3": 6.5e+18, "valence_top_at": "near k = (0.27, 0.37, 0.01)", "distance_to_the_next_valence_band_eV": 0.0}, "ground_state": {"method": "r²SCAN+rVV10", "program": "dft", "energy_above_hull_meV_per_atom": 110, "magnetic_order": "none"}, "notes_on_the_results": {"notes": ["The remaining notes are on the crystal's structure and ground state.", "In r²SCAN+rVV10, a gap as narrow as this crystal's is often half the real one, or less."]}, "run_times": {"this_property": ["r²SCAN+rVV10 single point with band energies, 6 runs (16 atoms, 64 k-points): from 22 s (bands at 36 k-points) to 83 s (bands at 320 k-points) on 16 vCPUs (AMD EPYC), summing to 5.8 min.", "r²SCAN+rVV10 single point with band energies (16 atoms, 64 k-points, bands at 1 k-point): 32 s on 4 vCPUs (AMD EPYC).", "BoltzTraP2, band interpolation and Boltzmann transport (16 atoms, 12 bands, 704 irreducible k-points): 17 s on 4 vCPUs (AMD EPYC).", "Together these used 97 vCPU-minutes."]}}